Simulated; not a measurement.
{"formula": "Y2Ni4GeP3", "space_group": "P-4m2", "property": "Bader charges", "method": {"name": "r²SCAN, with Bader's analysis of the density", "program": "our DFT code", "known_error": "In our tests on over 100 crystals, our DFT code's and VASP's mean charges of an element differed by 0.01 e in the median, and by about 0.3 e at most, in perchlorates, where our DFT code's match a calculation with all the electrons."}, "notes": ["Sites are numbered by element in the order of the structure's list, and are given only where an element's atoms differ by 0.05 e or more.", "A Bader charge is not an oxidation state: in a salt it's usually smaller, and in an alloy it also counts how the atoms share the space.", "Our own script averages the atoms' charges, and gives any maximum of the density on a bond between two like atoms of a non-metal or metalloid to those atoms.", "Electrons between the atoms, as in an electride, count as an atom's unless the density has a maximum there."], "structure": {"cell": {"a": 3.925, "c": 9.386}, "sites": [["Y", "2g", 0, 0.5, 0.2438], ["Ni", "1a", 0, 0, 0], ["Ni", "1b", 0.5, 0.5, 0], ["Ni", "2g", 0, 0.5, 0.631], ["Ge", "1c", 0.5, 0.5, 0.5], ["P", "1d", 0, 0, 0.5], ["P", "2g", 0, 0.5, 0.8703]], "relaxed_in": "r²SCAN", "starting_structure": "a calculated one from the Alexandria database"}, "values": {"mean_charges_e": {"Y": 1.76, "Ni": -0.22, "Ge": -0.04, "P": -0.87}, "charges_of_unlike_sites_e": {"Ni1": -0.07, "Ni2": -0.07, "Ni3": -0.37, "P1": -0.7, "P2": -0.95}, "mean_basin_volumes_Å3": {"Y": 14.1, "Ni": 12.4, "Ge": 15.1, "P": 17.2}}, "ground_state": {"method": "r²SCAN", "program": "our DFT code", "energy_above_hull_meV_per_atom": 41, "magnetic_order": "none"}, "run_times": {"this_property": ["Our DFT code, r²SCAN single point with Bader charges (10 atoms, 600 k-points): 38 s on 4 vCPUs (AMD EPYC)."]}}